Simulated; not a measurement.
{"formula": "SmScSe3", "space_group": "Cmcm", "property": "band gap", "method": {"name": "HSE06, without phonons or spin–orbit coupling", "program": "our DFT code", "known_error": "In our tests on six semiconductors with 4f electrons in the core, HSE06's gap was narrower than the measured one, mostly an edge of absorption, by 0.35 eV on average and by up to 0.6."}, "notes": ["HSE06's band edges were sought on its k-mesh, at points where the ground state's bands lie at or near their edges, and where its own levels pointed to a narrower gap. So a place that symmetry doesn't fix is usually taken from those bands, and is only rough.", "Real 4f levels can lie within the gap, and absorb light below it.", "Coordinates of k are in the reciprocal axes of the conventional cell.", "The remaining notes are on the crystal's structure and ground state.", "Sm is calculated as trivalent, with its 4f electrons held in the core, so their moment and levels are left out. Its PAW file is pslibrary's, regenerated with an added f projector that was set by agreement with VASP.", "Sm's empty 4f level may really lie below the conduction band, and narrow the gap."], "structure": {"cell": {"a": 3.926, "b": 12.732, "c": 9.691}, "sites": [["Sm", "4c", 0, 0.2527, 0.25], ["Sc", "4a", 0, 0, 0], ["Se", "4c", 0, 0.9184, 0.25], ["Se", "8f", 0, 0.3586, 0.5599]], "relaxed_in": "r²SCAN", "starting_structure": "a calculated one, made by putting other elements into a structure from the Materials Project or the Crystallography Open Database and relaxing it with the learned potential PET-OMat"}, "values": {"band_gap_eV": 0.86, "gap_type": "indirect", "valence_top_at": "Γ", "conduction_bottom_at": "zone-boundary point k = (0, 1, 0)", "least_direct_gap_eV": 1.39, "least_direct_gap_at": "near k = (0, 0.67, 0)"}, "ground_state": {"method": "r²SCAN", "program": "our DFT code", "energy_above_hull_meV_per_atom": 0, "band_gap_eV": 0.47, "magnetic_order_without_4f_moments": "none"}, "run_times": {"this_property": ["Our DFT code, HSE06 single point with band energies (10 atoms, 81 k-points, bands at 3 k-points): 3.8 min on 16 vCPUs (Intel Xeon)."]}}